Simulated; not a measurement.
{"subject": "A step of wet etching: the Ge–Si bond of GeH₂(SiH₃)–SiH₃, attacked in water by F⁻ with NH₄⁺, with 3 further water molecules", "context": "The cluster is a free molecule that stands for one site of SiGe, with no lattice to hold it. The etchant is met in ammonium fluoride. Clusters and etchants are crossed systematically, so this needn't be a workable etch, and one step's rate isn't a film's etch rate.", "cluster_smiles": "[SiH3][GeH2:1][SiH3:2]", "etchant_smiles": "[F-:3].[NH4+]", "numbered_atoms": "1 is the centre, 2 leaves it, and 3 or an atom like it attacks. Protons on N, O, S and halogens are free to move, so the names are of the starting forms.", "total_charge": 0, "method": {"search": "A learned potential (OrbMol-v2), with a correction for the solvent that we fitted to DFT, searched at random for the complexes, intermediates and saddles, with protons passing directly or by way of the other molecules. It kept only paths on which the named etchant breaks the named bond, though a water may bind the centre too, and which leave the cluster's other bonds whole. So an attack by another of the molecules, on another bond or on a capping group may be faster. Most of that search ran on a quicker network that we taught to copy the potential, which then refined the lowest. All structures are closed shells, so no path by way of radicals, or of the solid's own electrons and holes, was searched.", "structures_and_vibrations": "B3LYP-D4 in PySCF, in a C-PCM continuum of water with SMD's radii (but at least 2 Å for metals), then converged the lowest candidates, followed each saddle downhill to both its ends by relaxations in short steps, and gave the vibrations, by differences of its forces. Its basis is def2-SVP on H to F, and def2-TZVP on heavier atoms without the main groups' f functions, with diffuse functions on N, chalcogens and halogens. Every structure, vibration and energy here is from DFT or beyond. ", "energies": "Final energies are single points by PySCF, in the def2-TZVPD basis with density fitting, in SMD's continuum of water at 25 °C, with SMD18's radii for Br and I and at least 2 Å for each metal. Elements past Kr have def2's scalar-relativistic core potentials, and there is no other relativity, no spin–orbit coupling and no counterpoise correction. The second continuum is C-PCM, with 1.2 times the van der Waals radii (1.32 Å for H, and at least 2.4 Å for metals) and no surface tensions. The values in a vacuum are on the same structures. There most ions with two or more negative charges don't bind their last electrons, which only the basis holds in. CCSD(T) is a composite estimate of its basis limit in a vacuum, with ωB97M-V's solvation energy added: Hartree–Fock in quadruple zeta, MP2's correlation extrapolated from triple and quadruple zeta (both by PySCF), and Psi4's DLPNO-CCSD(T) less its local MP2 in triple zeta, with its normal cut-offs, but for a tight one on pairs and looser ones on triples. The bases are jun-cc-pV(n+d)Z for H, B to F and Al to Cl, cc-pwCVnZ for the d block, and aug-cc-pwCVnZ less its highest diffuse shell for the heavier p block, with core potentials from Cu on. The d block's outer cores and the heavier p block's d shells are correlated, and other cores are frozen. On 14 small reactions of ours, the local approximation was 0.014 eV (0.6% of their mean size) from canonical CCSD(T) on average, and at most 0.04 eV (3%), and bound every complex a little too weakly.", "charges_and_bond_orders": "Charges, Wiberg's bond orders (both in intrinsic atomic orbitals) and frontier levels are ωB97M-V's in SMD. Atoms are numbered by their lines in that point's own structure, and angles are in degrees.", "free_energies": "A free energy adds to each method's energy the zero-point and thermal terms of a rigid rotor and harmonic oscillator, with Grimme's free-rotor entropy for soft modes, at 1 mol/L. Each state is the lowest arrangement that was found for it, with no symmetry number or entropy of conformers, so values are for one bond. Changes of conformer and of hydrogen bonds, the moves of protons away from an intermediate's centre or within the reactants' and products' complexes, and a metal's uptake of water are all taken to be fast.", "barriers_and_rates": "The barrier is the largest rise in free energy along the path, from the separate reactants, their complex, or any intermediate that is reached before that rise's top. B3LYP-D4, with estimated thermal terms, judges which minima off the path are so reached. But where such a minimum seemed deep enough to raise the barrier, and its way in lay within about 30 kJ/mol of that top, ωB97M-V at 25 °C settles it for all methods. Every method's barrier is along the path that is lowest by ωB97M-V, which needn't be its own lowest. Rates are Eyring's, with no tunnelling or recrossing. The continuum is that of pure water at 25 °C at every temperature, which is a rough stand-in for a hot or concentrated bath, and its own entropy is counted in the energy. Bringing molecules together costs a gas's entropy here, so a barrier from the separate reactants probably grows too fast with temperature, by roughly 15 kJ/mol in 100 K, and these rates give no reliable activation energy."}, "known_errors": "These calculations missed their check against measurements, in every method. On 31 measured rates of molecules in water, ωB97M-V's barriers are 13 kJ/mol (17%) off on average, which is over a hundredfold in rate. It orders 49 of 53 clearly different pairs of molecules' rates rightly, but its differences are about as far off as the measured ones are large. Against 19 etch rates of Si, Ge and their compounds, each taken as one site's barrier, it's 27 kJ/mol (30%) off, and orders only 16 of 21 clear pairs rightly, so it doesn't predict selectivities. Its 22 activation energies are 30 kJ/mol (51%) too low on average. No molecule tested an oxidation, fluoride's attack on Si, or any bond of Si or Ge but Si–O, and nothing tested HfO₂, ZrO₂, a low-k film or any III–V compound but AlN. For bonds of Ge, ωB97M-V rightly makes SiGe slower than Si in TMAH, but with a barrier 40 kJ/mol (46%) too high. That of Ge in H₂O₂ is 57 (83%) too high, which wrongly makes it slower than Si there, though it really etches far faster. In our own tests, three new searches in place of the one, with an earlier and less thorough way of following them up, moved 102 barriers by 4 kJ/mol (6%) on average, 13 of them by over 10, and by at most 26. Converging and vibrating the structures again in a triple-zeta basis on every atom moved 21 smaller cases' barriers by 1.2 kJ/mol (1.4%) on average, and by at most 4. The forces leave out the grid's response. Adding it, on a finer grid, moved 34 structures' free energies by 0.3 kJ/mol on average (0.4% of a typical barrier), and by at most 3.", "separate_reactants": {"about": "The zero of every level is the cluster alone at 1 mol/L, and the etchant together with its waters at 1 mol/L, each in the continuum. That leaves out the coming together of F⁻ and NH₄⁺ from a dilute bath, whose free energy is −6 kJ/mol by ωB97M-V at 1 mol/L, from three waters round each. The etchant's waters are arranged as in a further search, for forms with fewer hydrogen bonds, whose softer vibrations lower the free energy. ", "cluster": {"centre": "Ge2", "centre's_charge": 0.05, "centre's_neighbours": [{"atoms": "Ge2–Si3", "group": "SiH₃, which leaves", "length_ang": 2.391, "bond_order": 1.0, "charge": 0.44}, {"atoms": "Ge2–Si1", "group": "SiH₃", "length_ang": 2.391, "bond_order": 1.0, "charge": 0.44, "angle_from_the_leaving_atom": 111}, {"atoms": "Ge2–H7", "group": "H", "length_ang": 1.545, "bond_order": 0.97, "charge": -0.07, "angle_from_the_leaving_atom": 109}, {"atoms": "Ge2–H8", "group": "H", "length_ang": 1.545, "bond_order": 0.97, "charge": -0.07, "angle_from_the_leaving_atom": 109}], "highest_filled_eV": -9.633, "lowest_empty_eV": 1.108}, "etchant_with_its_waters": {"molecules": "F⁻ + NH₄⁺ + 3 H₂O", "highest_filled_eV": -11.274, "imaginary_modes_counted_as_real_per_cm": ["50i", "33i", "23i", "15i"]}}, "mechanism": "direct: no adduct of the new group was found to lie on the path", "lowest_path_found": [{"point": "the reactants' complex", "molecules": "GeSi₂H₈ + F⁻ + NH₄⁺ + 3 H₂O", "free_energy_at_25_C_kJ_per_mol": {"ωB97M-V": 42.5, "PBE0-D3(BJ)": 38.0, "r²SCAN-D4": 40.8, "LC-ωPBE-D3(BJ)": 41.3, "ωB97M-V in C-PCM": 46.7}, "energy_without_thermal_terms_by_ωB97M-V_kJ_per_mol": -25.0, "centre": "Ge2", "centre's_charge": 0.04, "centre's_neighbours": [{"atoms": "Ge2–Si3", "group": "SiH₃, which leaves", "length_ang": 2.391, "bond_order": 1.0, "charge": 0.43}, {"atoms": "Ge2–Si1", "group": "SiH₃", "length_ang": 2.391, "bond_order": 1.0, "charge": 0.43, "angle_from_the_leaving_atom": 111}, {"atoms": "Ge2–H12", "group": "H", "length_ang": 1.545, "bond_order": 0.97, "charge": -0.07, "angle_from_the_leaving_atom": 109}, {"atoms": "Ge2–H13", "group": "H", "length_ang": 1.542, "bond_order": 0.97, "charge": -0.07, "angle_from_the_leaving_atom": 110}]}, {"point": "saddle 1", "what": "Between the two ends of its descents, Ge2–F4 forms, Ge2–O7 forms and Ge2–Si3 breaks.", "unstable_mode_per_cm": "71i", "that_mode_mostly_changes": ["Ge2–O7"], "free_energy_at_25_C_kJ_per_mol": {"ωB97M-V": 180.2, "PBE0-D3(BJ)": 185.2, "r²SCAN-D4": 186.5, "LC-ωPBE-D3(BJ)": 198.5, "ωB97M-V in C-PCM": 177.7}, "energy_without_thermal_terms_by_ωB97M-V_kJ_per_mol": 116.7, "centre": "Ge2", "centre's_charge": 0.68, "centre's_neighbours": [{"atoms": "Ge2–Si3", "group": "SiH₃, which leaves", "length_ang": 3.992, "bond_order": 0.03, "charge": -0.28}, {"atoms": "Ge2–Si1", "group": "SiH₃", "length_ang": 2.393, "bond_order": 0.98, "charge": 0.41, "angle_from_the_leaving_atom": 65}, {"atoms": "Ge2–F4", "group": "F", "length_ang": 1.854, "bond_order": 0.53, "charge": -0.59, "hydrogen_bonds_accepted": 1, "angle_from_the_leaving_atom": 141}, {"atoms": "Ge2–O7", "group": "OH₂", "length_ang": 3.201, "bond_order": 0.04, "charge": -0.79, "hydrogen_bonds_accepted": 1, "angle_from_the_leaving_atom": 53}, {"atoms": "Ge2–H12", "group": "H", "length_ang": 1.535, "bond_order": 0.94, "charge": -0.09, "angle_from_the_leaving_atom": 119}, {"atoms": "Ge2–H13", "group": "H", "length_ang": 1.534, "bond_order": 0.95, "charge": -0.07, "angle_from_the_leaving_atom": 62}]}, {"point": "intermediate 1", "what": "an intermediate with the bond broken and a new group on the centre", "molecules": "GeSiH₇OF + SiH₃⁻ + NH₄⁺ + 2 H₂O", "free_energy_at_25_C_kJ_per_mol": {"ωB97M-V": 178.1, "PBE0-D3(BJ)": 184.4, "r²SCAN-D4": 182.4, "LC-ωPBE-D3(BJ)": 197.6, "ωB97M-V in C-PCM": 172.5}, "energy_without_thermal_terms_by_ωB97M-V_kJ_per_mol": 112.0, "centre": "Ge2", "centre's_charge": 0.66, "centre's_neighbours": [{"atoms": "Ge2–Si3", "group": "SiH₃, which leaves", "length_ang": 4.557, "bond_order": 0, "charge": -0.27}, {"atoms": "Ge2–Si1", "group": "SiH₃", "length_ang": 2.393, "bond_order": 0.98, "charge": 0.42, "angle_from_the_leaving_atom": 60}, {"atoms": "Ge2–F4", "group": "F", "length_ang": 1.906, "bond_order": 0.45, "charge": -0.63, "hydrogen_bonds_accepted": 1, "angle_from_the_leaving_atom": 141}, {"atoms": "Ge2–O7", "group": "OH₂", "length_ang": 2.434, "bond_order": 0.2, "charge": -0.73, "hydrogen_bonds_accepted": 1, "angle_from_the_leaving_atom": 43}, {"atoms": "Ge2–H12", "group": "H", "length_ang": 1.531, "bond_order": 0.94, "charge": -0.09, "angle_from_the_leaving_atom": 123}, {"atoms": "Ge2–H13", "group": "H", "length_ang": 1.532, "bond_order": 0.95, "charge": -0.08, "angle_from_the_leaving_atom": 74}]}, {"point": "saddle 2", "what": "Between the two ends of its descents, H23 moves from O7 to Si3.", "unstable_mode_per_cm": "981i", "that_mode_mostly_changes": ["O7–H23", "Si3–H23"], "free_energy_at_25_C_kJ_per_mol": {"ωB97M-V": 180.8, "PBE0-D3(BJ)": 182.2, "r²SCAN-D4": 174.5, "LC-ωPBE-D3(BJ)": 195.0, "ωB97M-V in C-PCM": 172.7}, "energy_without_thermal_terms_by_ωB97M-V_kJ_per_mol": 123.1, "centre": "Ge2", "centre's_charge": 0.65, "centre's_neighbours": [{"atoms": "Ge2–Si3", "group": "SiH₃, which leaves", "length_ang": 4.377, "bond_order": 0, "charge": -0.07}, {"atoms": "Ge2–Si1", "group": "SiH₃", "length_ang": 2.392, "bond_order": 0.98, "charge": 0.41, "angle_from_the_leaving_atom": 64}, {"atoms": "Ge2–F4", "group": "F", "length_ang": 1.967, "bond_order": 0.39, "charge": -0.66, "hydrogen_bonds_accepted": 1, "angle_from_the_leaving_atom": 142}, {"atoms": "Ge2–O7", "group": "OH₂", "length_ang": 2.221, "bond_order": 0.31, "charge": -0.76, "hydrogen_bonds_accepted": 1, "angle_from_the_leaving_atom": 41}, {"atoms": "Ge2–H12", "group": "H", "length_ang": 1.532, "bond_order": 0.94, "charge": -0.1, "angle_from_the_leaving_atom": 126}, {"atoms": "Ge2–H13", "group": "H", "length_ang": 1.533, "bond_order": 0.94, "charge": -0.09, "angle_from_the_leaving_atom": 76}], "other_changing_bonds": [{"atoms": "Si3–H23", "length_ang": 1.903, "bond_order": 0.49}, {"atoms": "O7–H23", "length_ang": 1.184, "bond_order": 0.45}]}, {"point": "the products' complex", "molecules": "GeSiH₆OF⁻ + SiH₄ + NH₄⁺ + 2 H₂O", "free_energy_at_25_C_kJ_per_mol": {"ωB97M-V": 65.9, "PBE0-D3(BJ)": 82.7, "r²SCAN-D4": 72.0, "LC-ωPBE-D3(BJ)": 77.1, "ωB97M-V in C-PCM": 63.1}, "energy_without_thermal_terms_by_ωB97M-V_kJ_per_mol": -0.6, "centre": "Ge2", "centre's_charge": 0.67, "centre's_neighbours": [{"atoms": "Ge2–Si3", "group": "SiH₄, which leaves", "length_ang": 5.827, "bond_order": 0, "charge": 0.57}, {"atoms": "Ge2–Si1", "group": "SiH₃", "length_ang": 2.384, "bond_order": 0.97, "charge": 0.4}, {"atoms": "Ge2–F4", "group": "F", "length_ang": 2.217, "bond_order": 0.23, "charge": -0.71, "hydrogen_bonds_accepted": 1}, {"atoms": "Ge2–O8", "group": "OH", "length_ang": 1.945, "bond_order": 0.55, "charge": -0.9, "hydrogen_bonds_accepted": 1}, {"atoms": "Ge2–H12", "group": "H", "length_ang": 1.54, "bond_order": 0.94, "charge": -0.11}, {"atoms": "Ge2–H13", "group": "H", "length_ang": 1.534, "bond_order": 0.94, "charge": -0.11}]}], "barrier": {"at_25_C_kJ_per_mol": {"ωB97M-V": 180.8, "PBE0-D3(BJ)": 185.2, "r²SCAN-D4": 186.5, "LC-ωPBE-D3(BJ)": 198.5, "ωB97M-V in C-PCM": 177.7}, "range_over_the_methods_kJ_per_mol": 20.8, "that_range_as_percent_of_ωB97M-V's_barrier": 12, "by_ωB97M-V_it_runs": "from the separate reactants to saddle 2", "its_parts_by_ωB97M-V_kJ_per_mol": {"energy_in_a_vacuum": 90.7, "the_continuum": 32.5, "zero_point_energy": -3.2, "thermal_enthalpy": -3.9, "minus_T_times_entropy": 64.8}, "the_same_rise_by_the_structures'_B3LYP-D4_kJ_per_mol": 186.8}, "rates": [{"celsius": 25, "barrier_by_ωB97M-V_kJ_per_mol": 180.8, "log10_of_the_rate_per_second_with_1_mol_per_L_of_etchant_with_its_parts_together": {"ωB97M-V": -18.9, "PBE0-D3(BJ)": -19.6, "r²SCAN-D4": -19.9, "LC-ωPBE-D3(BJ)": -22.0, "ωB97M-V in C-PCM": -18.3}}, {"celsius": 80, "barrier_by_ωB97M-V_kJ_per_mol": 191.9, "log10_of_the_rate_per_second_with_1_mol_per_L_of_etchant_with_its_parts_together": {"ωB97M-V": -15.5, "PBE0-D3(BJ)": -16.1, "r²SCAN-D4": -16.3, "LC-ωPBE-D3(BJ)": -18.0, "ωB97M-V in C-PCM": -15.0}}], "net_reaction": {"about": "That bond's reaction with the neutral reagent, between separate molecules in the continuum with no explicit water, each at 1 mol/L but for water, which is pure. Against eight measured equilibria, ωB97M-V's net reactions are 28 kJ/mol (109%) too favourable for the four in which HF replaces a borate's OH, and 6 (47%) off on average for the rest. Against the NBS tables (Wagman et al., J. Phys. Chem. Ref. Data 11, Suppl. 2, 1982), ωB97M-V in SMD hydrates a lone HF 14 kJ/mol (43%) too weakly, and a water 4 kJ/mol (16%) too strongly, which by itself makes the side with HF too high.", "smiles": "F + [SiH3][GeH2][SiH3] >> [F][GeH2][SiH3] + [SiH4]", "free_energy_at_25_C_kJ_per_mol": {"ωB97M-V": -35.2, "PBE0-D3(BJ)": -17.0, "r²SCAN-D4": -30.0, "LC-ωPBE-D3(BJ)": -25.3, "CCSD(T)": -23.0, "ωB97M-V in C-PCM": -32.1}, "energy_without_thermal_terms_by_ωB97M-V_kJ_per_mol": -26.7}, "starts_in_the_search": 9670, "series": ["Ge–SiH₃, with H or SiH₃ on the centre, in which what changes is the number of SiH₃ groups on the centre", "Ge(SiH₃)–SiH₃, with H or OH on the centre, in which what changes is the number of OH groups on the centre", "Ge(SiH₃)–SiH₃, with H or F on the centre, in which what changes is the number of F groups on the centre", "MH₂ with two M′H₃ groups, one of which leaves, in which what changes is the elements M and M′", "GeH₂(SiH₃)–SiH₃ with each etchant"], "structures_ang": {"the separate cluster": ["Si -1.481 -1.152 -0.720", "Ge -0.502 0.791 0.270", "Si 1.864 0.550 0.514", "H -1.223 -2.344 0.131", "H -2.951 -0.991 -0.875", "H -0.888 -1.396 -2.061", "H -0.806 2.025 -0.609", "H -1.141 1.042 1.655", "H 2.465 1.764 1.126", "H 2.170 -0.618 1.382", "H 2.494 0.328 -0.813"], "the reactants' complex": ["Si 2.031 -2.112 -1.155", "Ge -0.272 -1.492 -1.325", "Si -0.574 0.219 -2.968", "F 0.389 0.439 2.755", "N 0.987 1.760 0.594", "O -2.139 0.739 2.248", "O -1.764 2.285 0.024", "O 0.817 -2.120 2.488", "H 2.806 -0.996 -0.549", "H 2.583 -2.381 -2.510", "H 2.214 -3.328 -0.323", "H -1.113 -2.725 -1.723", "H -0.786 -1.002 0.044", "H -1.962 0.755 -2.934", "H 0.367 1.343 -2.720", "H -0.309 -0.325 -4.325", "H 1.502 2.622 0.795", "H 1.525 1.202 -0.076", "H 0.055 1.994 0.191", "H 0.823 1.205 1.494", "H -1.182 0.616 2.512", "H -2.556 1.196 2.993", "H -2.271 1.927 -0.719", "H -2.012 1.726 0.804", "H 0.192 -2.402 1.804", "H 0.652 -1.143 2.583"], "saddle 1": ["Si 0.889 0.749 -1.295", "Ge 1.101 0.309 1.048", "Si 2.490 -2.564 -1.350", "F 1.567 1.977 1.708", "N -2.582 -0.857 0.202", "O -2.297 1.922 0.016", "O -0.318 -2.485 0.397", "O -0.741 3.461 1.679", "H 0.557 2.194 -1.422", "H 2.171 0.497 -1.991", "H -0.207 -0.050 -1.889", "H -0.182 0.049 1.850", "H 2.281 -0.535 1.543", "H 3.114 -3.960 -1.342", "H 3.748 -1.789 -0.977", "H 2.553 -2.334 -2.857", "H -3.162 -1.055 1.024", "H -2.397 0.174 0.150", "H -3.095 -1.151 -0.637", "H -1.690 -1.405 0.271", "H -2.140 2.240 -0.885", "H -1.714 2.477 0.592", "H -0.043 -2.759 1.286", "H 0.532 -2.489 -0.152", "H 0.144 3.041 1.727", "H -0.579 4.342 1.306"], "intermediate 1": ["Si 0.692 0.550 -1.481", "Ge 1.459 0.296 0.772", "Si 1.076 -3.374 -1.903", "F 2.366 1.968 0.884", "N -2.332 -0.540 1.001", "O -1.904 2.194 0.549", "O 0.207 -1.792 0.795", "O 0.317 3.719 1.158", "H 0.622 2.004 -1.775", "H 1.657 -0.082 -2.412", "H -0.650 -0.052 -1.662", "H 0.524 0.552 1.957", "H 2.674 -0.589 1.072", "H 0.373 -3.017 -3.209", "H 1.030 -4.892 -2.065", "H 2.507 -3.171 -2.390", "H -2.978 -0.860 0.272", "H -2.145 0.486 0.876", "H -1.437 -1.076 0.933", "H -2.760 -0.702 1.919", "H -2.652 2.735 0.843", "H -1.099 2.720 0.781", "H 0.455 -2.358 -0.032", "H 0.465 -2.328 1.563", "H 0.402 4.433 0.508", "H 1.130 3.177 1.047"], "saddle 2": ["Si 0.698 0.611 -1.485", "Ge 1.421 0.220 0.761", "Si 1.013 -3.315 -1.786", "F 2.356 1.947 0.871", "N -2.301 -0.595 0.911", "O -1.926 2.174 0.592", "O 0.279 -1.684 0.730", "O 0.329 3.658 1.166", "H 0.650 2.073 -1.742", "H 1.663 -0.005 -2.431", "H -0.646 0.032 -1.722", "H 0.544 0.564 1.970", "H 2.697 -0.581 1.042", "H 0.238 -3.016 -3.053", "H 0.894 -4.826 -1.750", "H 2.431 -3.173 -2.301", "H -2.898 -0.909 0.139", "H -2.150 0.440 0.838", "H -1.375 -1.091 0.863", "H -2.764 -0.815 1.799", "H -2.660 2.705 0.933", "H -1.110 2.689 0.813", "H 0.552 -2.341 -0.218", "H 0.515 -2.232 1.498", "H 0.414 4.369 0.513", "H 1.136 3.101 1.045"], "the products' complex": ["Si 0.431 -0.626 1.933", "Ge -1.588 0.637 1.831", "Si 2.980 -0.968 -1.411", "F -2.403 -1.416 1.635", "N -0.893 0.380 -2.039", "O -1.958 -1.921 -0.841", "O 0.477 2.299 -0.500", "O -0.877 2.447 1.801", "H 0.652 -1.366 0.665", "H 1.618 0.243 2.162", "H 0.367 -1.613 3.043", "H -2.444 0.740 3.106", "H -2.340 0.860 0.513", "H 3.334 -2.036 -0.445", "H 4.025 -0.889 -2.463", "H 1.673 -1.277 -2.040", "H -0.372 1.035 -1.404", "H -1.695 0.875 -2.442", "H -1.240 -0.472 -1.528", "H -0.274 0.086 -2.802", "H -2.137 -1.767 0.136", "H -1.325 -2.654 -0.870", "H 1.384 2.023 -0.300", "H 0.035 2.423 0.389", "H -0.323 2.628 2.576", "H 2.896 0.333 -0.705"]}, "run_times": ["search by a learned potential (OrbMol-v2) plus a model of solvation (26 atoms): 620 s on 32 vCPUs (AMD EPYC).", "convergence of saddles, with the descents to their ends, by B3LYP-D4 in C-PCM water, in PySCF, 5 runs (26 atoms): 665 to 1,353 s each on 8 vCPUs (AMD EPYC, Intel Xeon).", "relaxation of the lowest candidates by B3LYP-D4 in C-PCM water, in PySCF, 4 runs (26 atoms): 67 to 1,139 s each on 8 vCPUs (AMD EPYC, Intel Xeon).", "vibrations by B3LYP-D4 in C-PCM water, in PySCF, 5 runs (26 atoms): 625 to 855 s each on 16 vCPUs (AMD EPYC, Intel Xeon).", "search by a learned potential (OrbMol-v2) plus a model of solvation, 2 runs (11 to 15 atoms): 19 to 397 s each on 16 vCPUs (AMD EPYC).", "relaxation of the lowest candidates by B3LYP-D4 in C-PCM water, in PySCF, 5 runs (2 to 15 atoms): 12 to 152 s each on 4 vCPUs (AMD EPYC).", "vibrations by B3LYP-D4 in C-PCM water, in PySCF, 5 runs (2 to 15 atoms): 7 to 250 s each on 4 vCPUs (AMD EPYC, Intel Xeon).", "search by a learned potential (OrbMol-v2) plus a model of solvation, 3 runs (2 to 8 atoms): 11 to 25 s each on 4 vCPUs (AMD EPYC).", "def2-TZVPD single points in PySCF, in four functionals in SMD water, and in ωB97M-V also in C-PCM and a vacuum, 10 runs (2 to 26 atoms): 11 to 720 s each on 4 vCPUs (AMD EPYC, Intel Xeon)."]}